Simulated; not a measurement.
{"series": "Films of TiN(001) between two crystals of Ir(111)", "what_changes": "the film's thickness", "about": "These values are gathered from the members' own records, and the series may have further members that aren't given here. A pair of members is compared in the methods that have both. The methods disagree on it if two put it in opposite orders, each by more than any stated margin, and it's otherwise too close to tell if one is within that margin. Signs are counted likewise. A percentage is null where the mean size is within the margin. Agreement between methods doesn't show that they're right.", "quantities": [{"quantity": "the specific resistance at 300 K, in fΩ m²", "methods_and_checks": ["Landauer transmission at zero bias between perfect leads, by plane-wave DFT, with every method on one structure. The value is 1/G − (1/G₁ + 1/G₂)/2, where G₁ and G₂ are the ballistic conductances of the two leads alone. This method missed its lab check. On sharp joins of 27 pairs of elemental metals, the main method differed from the resistances measured in cold, mostly sputtered multilayers by a factor of 1.8 on average, with 16 too high, and several off by over threefold. A magnet counted by a quarter of the sum of its two spins' resistances. Without the 4 pairs that mix most in those samples the mean factor was 1.6. Where two pairs' measurements differ by over 75%, it ordered them rightly 83% of the time. Through a layer of h-BN it was many orders of magnitude under the one measurement, whose transferred sheet may not have been in clean contact. We found no usable measurement for a conducting liner, a residue or a compound's join."], "members": [{"member": "1 atomic plane of TiN(001)", "note": "16:11:16 cells of Ir:TiN:Ir, with their closest rows of metal atoms 4° apart and strains of up to 2.4%. Other forms, in r²SCAN: 1.26 (0.03 J/m² higher).", "r²SCAN": 1.36, "PBEsol": 1.27, "LAK": 1.45}, {"member": "2 atomic planes of TiN(001)", "note": "16:11:16 cells of Ir:TiN:Ir, with their closest rows of metal atoms 4° apart and strains of up to 2.4%.", "r²SCAN": 2.4, "PBEsol": 2.12, "LAK": 2.63}, {"member": "4 atomic planes of TiN(001)", "note": "16:11:16 cells of Ir:TiN:Ir, with their closest rows of metal atoms 4° apart and strains of up to 2.4%.", "r²SCAN": 2.62, "PBEsol": 2.51, "LAK": 2.7}, {"member": "6 atomic planes of TiN(001)", "note": "16:11:16 cells of Ir:TiN:Ir, with their closest rows of metal atoms 4° apart and strains of up to 2.4%.", "r²SCAN": 6.82, "PBEsol": 6.19, "LAK": 7.25}], "agreement": {"margin": 0.02, "all methods": {"on_each_member's_sign": {"agree": 4, "disagree": 0}, "on_each_pair's_order": {"agree": 6, "disagree": 0}}, "PBEsol against r²SCAN": {"on_each_member's_sign": {"agree": 4, "disagree": 0}, "on_each_pair's_order": {"agree": 6, "disagree": 0}, "mean_difference": -0.278, "mean_absolute_difference_as_percent_of_the_mean_size": 8.4, "mean_absolute_difference_in_changes_between_members_as_percent_of_their_mean_size": 10.8}, "LAK against r²SCAN": {"on_each_member's_sign": {"agree": 4, "disagree": 0}, "on_each_pair's_order": {"agree": 6, "disagree": 0}, "mean_difference": 0.207, "mean_absolute_difference_as_percent_of_the_mean_size": 6.3, "mean_absolute_difference_in_changes_between_members_as_percent_of_their_mean_size": 7.2}}}, {"quantity": "the work of adhesion (the least, where several interfaces were parted), in J/m²", "methods_and_checks": ["Plane-wave DFT, at 0 K, with the other methods as single points. Works of adhesion missed our lab check, on 12 similar pairs, nearly all with Cu. Clean cells at 0 K differed from the measurements, most of which were made hot, by 99% of their size on average (10 too high)."], "members": [{"member": "1 atomic plane of TiN(001)", "note": "16:11:16 cells of Ir:TiN:Ir, with their closest rows of metal atoms 4° apart and strains of up to 2.4%.", "r²SCAN": 2.27, "PBEsol": 2.51, "RPBE": 1.62}, {"member": "2 atomic planes of TiN(001)", "note": "16:11:16 cells of Ir:TiN:Ir, with their closest rows of metal atoms 4° apart and strains of up to 2.4%.", "r²SCAN": 1.82, "PBEsol": 2.03, "RPBE": 1.17}, {"member": "4 atomic planes of TiN(001)", "note": "16:11:16 cells of Ir:TiN:Ir, with their closest rows of metal atoms 4° apart and strains of up to 2.4%.", "r²SCAN": 2.07, "PBEsol": 2.11, "RPBE": 1.35}, {"member": "6 atomic planes of TiN(001)", "note": "16:11:16 cells of Ir:TiN:Ir, with their closest rows of metal atoms 4° apart and strains of up to 2.4%.", "r²SCAN": 2.33, "PBEsol": 2.23, "RPBE": 1.54}], "agreement": {"margin": 0.05, "all methods": {"on_each_member's_sign": {"agree": 4, "disagree": 0}, "on_each_pair's_order": {"agree": 5, "disagree": 1}}, "PBEsol against r²SCAN": {"on_each_member's_sign": {"agree": 4, "disagree": 0}, "on_each_pair's_order": {"agree": 5, "disagree": 1}, "mean_difference": 0.0975, "mean_absolute_difference_as_percent_of_the_mean_size": 6.9, "mean_absolute_difference_in_changes_between_members_as_percent_of_their_mean_size": 68.8}, "RPBE against r²SCAN": {"on_each_member's_sign": {"agree": 4, "disagree": 0}, "on_each_pair's_order": {"agree": 5, "disagree": 1}, "mean_difference": -0.702, "mean_absolute_difference_as_percent_of_the_mean_size": 33.1, "mean_absolute_difference_in_changes_between_members_as_percent_of_their_mean_size": 28.3}}}]}